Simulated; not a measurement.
{"formula": "Ag2MnSiS4", "space_group": "I-42m", "property": "piezoelectric response", "method": {"name": "r²SCAN, from the Berry phases and stresses of strained cells, the Born charges and the vibrations at Γ, at 0 K, with those charges from Berry phases, and with the electronic permittivity in HSE06, in its magnetic order and averaged over that order's domains", "program": "dft", "known_error": "In our tests of r²SCAN on three crystals like wurtzite, d₃₃ was 2 to 20% from the measured one, and a soft crystal's coefficients, or those whose electrons' and atoms' parts largely cancel, can be much further off; none of those tests was on a magnet."}, "notes": ["The coefficients are the independent ones of one structural domain, in Voigt's notation, with x along a and y in the plane of a and b. e is for a held strain, and d for a free crystal. Both change sign in the inverted crystal.", "The remaining notes are on the crystal's structure and ground state.", "r²SCAN can choose the wrong magnetic order, or give one to a crystal that really has none."], "caution": "Some of these results are doubtful; see the notes after them.", "values": {"largest_longitudinal_e_C_per_m2": 0.3, "largest_longitudinal_d_pC_per_N": 7.0, "largest_shear_d_pC_per_N": 12.6, "size_of_hydrostatic_d_pC_per_N": 0.0, "largest_longitudinal_g_mV_m_per_N": 96.6, "largest_thickness_coupling_k2_percent": 1.3, "largest_shear_thickness_coupling_k2_percent": 4.4, "largest_clamped_film_e31f_C_per_m2": 0.31, "largest_harvesting_figure_GPa": 1.4, "e_C_per_m2": {"e14": -0.24, "e36": -0.29}, "d_pC_per_N": {"d14": -12.6, "d36": -11.3}, "elastic_constants_GPa": {"C11": 79.2, "C12": 57.6, "C13": 55.6, "C33": 85.9, "C44": 19.0, "C66": 25.6}}, "structure": {"cell": {"a": 5.419, "c": 11.663}, "sites": [["Ag", "4d", 0, 0.5, 0.25], ["Mn", "2a", 0, 0, 0], ["Si", "2b", 0, 0, 0.5], ["S", "8i", 0.2265, 0.2265, 0.3927]], "relaxed_in": "r²SCAN", "starting_structure": "a calculated one from the Alexandria database"}, "ground_state": {"method": "r²SCAN", "program": "dft", "energy_above_hull_meV_per_atom": 10, "magnetic_order": "antiferromagnetic"}, "notes_on_the_results": {"notes": ["Those differ slightly, which adds to the error of any difference between the runs, and can by itself fail a check.", "Perturbation theory here doesn't take r²SCAN with spin, so the electronic permittivity, on which k² and g rest in part, is HSE06's. The field's k-mesh was a little too coarse. So HSE06's response is corrected by half of the change that PBEsol+U shows from that mesh to a converged one, since HSE06's electronic permittivity changed by about that share in our tests. Uncorrected, the mean electronic permittivity is 5.30. In our tests HSE06's electronic permittivity was 5% below the measured one in MnO, and 7 to 25% below PBEsol+U's in four oxides.", "The longitudinal e is largest in size along (x, y, z) = (0.58, 0.58, 0.58), at −0.30 C/m². Of that, +0.67 comes from the electrons with the atoms held, and −0.97 from the atoms' shifts.", "A plate's most nearly longitudinal thickness vibration has a coupling k² of up to 1.3%, with the plate's normal along (x, y, z) = (0.57, 0.57, 0.59). Along it, the static permittivity with the cell held is 7.9, and the stiffness against stretching is 93 GPa. A shear thickness vibration's k² is up to 4.4%, with the normal along (x, y, z) = (0.67, 0.00, 0.74). Its motion is along (x, y, z) = (0.00, 1.00, 0.00), with an e of 0.26 C/m² in size and a stiffness at zero field of 22.0 GPa. The static permittivity along that normal is 7.7.", "In a film that its substrate holds in the plane, the transverse coefficient e₃₁,f, which is the charge on its faces for a stretch in the plane, is up to 0.31 C/m² in size, with the film's normal along (x, y, z) = (0.56, 0.56, 0.62). With that normal, e₃₁,f is +0.31 C/m² for a stretch along (x, y, z) = (0.71, −0.71, 0.00), against +0.29 for one across that. Of the +0.31, −0.63 comes from the electrons with the atoms held, and +0.94 from the atoms' shifts. The harvesting figure e₃₁,f²/ε is up to 1.4 GPa, with the normal along (x, y, z) = (0.55, 0.55, 0.63), where the film's relative permittivity is 7.9.", "In size, the largest longitudinal d is 7.0 pC/N, along (x, y, z) = (0.58, 0.58, 0.58). The largest voltage coefficient g of a plate with electrodes on its faces, which is d over the free crystal's permittivity, both along its normal, is 96.6 mV m/N, along (x, y, z) = (0.57, 0.57, 0.59). The largest shear coefficient of any cut is 12.6 pC/N in size, with the field along a, and the shear in the plane normal to the field. The crystal isn't polar, so an equal pressure on all sides gives no polarisation.", "For comparison, the crystal was relaxed again and calculated wholly in PBEsol, with a U of 3.9 eV on Mn. Its volume there is 2.0% smaller. Its gap on the k-mesh is then 1.44 eV. That gives a largest longitudinal e of 0.27 C/m² and d of 5.9 pC/N. That relaxation, and any run in PBEsol with phonons or Berry phases, count in this record's times, but not in its values.", "The remaining notes are on the crystal's structure and ground state.", "Without a U, the gap in r²SCAN of a compound with moments on an open d shell can be several times too narrow."]}, "run_times": {"this_property": ["r²SCAN finite-difference Γ-point phonons with their ground state (16 atoms, 64 k-points, spin-polarised): 7.6 min on 16 vCPUs (Intel Xeon).", "r²SCAN single point with Berry-phase polarisation, 34 runs (16 atoms, 6×6×6 k-mesh, spin-polarised): 26 s to 2.4 min each on 16 vCPUs, summing to 39 min.", "HSE06 single point (16 atoms, 25 k-points, spin-polarised): 35 s on 16 vCPUs (AMD EPYC).", "HSE06 DFPT permittivity and Born charges with their ground state (16 atoms, 25 k-points, spin-polarised): 51 min on 32 vCPUs (Intel Xeon).", "PBEsol+U single point (16 atoms, 30 k-points, spin-polarised): 21 s on 4 vCPUs (Intel Xeon).", "PBEsol+U single point, 2 runs (16 atoms, 120 k-points, spin-polarised): 20 to 23 s each on 16 vCPUs (Intel Xeon).", "PBEsol+U single point with band energies, 4 runs (16 atoms, 120 k-points, spin-polarised): from 21 s (bands at 27 k-points) to 1.8 min (bands at 66 k-points) on 16 vCPUs (Intel Xeon), summing to 3.0 min.", "PBEsol+U DFPT permittivity and Born charges with their ground state (16 atoms, 25 k-points, spin-polarised): 2.6 min on 16 vCPUs (Intel Xeon).", "PBEsol+U DFPT permittivity and Born charges with their ground state (16 atoms, 72 k-points, further k-points of its own for the field's response, spin-polarised): 2.0 min on 16 vCPUs (Intel Xeon).", "PBEsol+U relaxation (16 atoms, 30 k-points, spin-polarised, 6 steps): 11 s on 16 vCPUs (Intel Xeon).", "PBEsol+U DFPT Γ-point phonons, permittivity and Born charges with their ground state (16 atoms, 81 k-points, further k-points of its own for the field's response, spin-polarised): 3.0 min on 16 vCPUs (Intel Xeon).", "PBEsol+U single point with Berry-phase polarisation, 9 runs (16 atoms, 6×6×6 k-mesh, spin-polarised): 24 to 70 s each on 16 vCPUs, summing to 5.3 min.", "Together these used 45 vCPU-hours."]}}